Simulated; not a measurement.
{"formula": "MgAg4Zn4", "space_group": "I4/mmm", "property": "plasma frequency and Fermi velocity", "method": {"name": "r²SCAN", "program": "The DFT code and BoltzTraP2 26.3.1", "known_error": "In our tests on 28 metals, its plasma frequencies missed the measured ones by 13% in the median and were mostly too high, most of all in the magnets Fe and FeSn, at 1.7 and 2.6 times the measured."}, "notes": ["BoltzTraP2 interpolated the bands from 938 irreducible k-points. The sums over the Fermi surface are at 300 K, without spin–orbit coupling. The plasma frequency is Drude's, unscreened. All electrons are taken to have one mean free path λ, which isn't calculated. Correlations that make electrons heavier are left out."], "values": {"plasma_frequency_eV": 8.29, "rms_fermi_velocity_1e5_m_per_s": 13.0, "resistivity_times_mean_free_path_1e-16_ohm_m2": 9.59, "lowest_plasma_frequency_eV": 8.1, "highest_plasma_frequency_eV": 8.65, "resistivity_times_mean_free_path_along_best_axis_1e-16_ohm_m2": 8.96, "resistivity_times_mean_free_path_along_worst_axis_1e-16_ohm_m2": 9.93}, "structure": {"cell": {"a": 8.567, "c": 3.91}, "sites": [["Mg", "2a", 0, 0, 0], ["Ag", "8h", 0.3321, 0.3321, 0], ["Zn", "8i", 0.3428, 0, 0]], "relaxed_in": "r²SCAN", "starting_structure": "a calculated one from the Alexandria database"}, "ground_state": {"method": "r²SCAN", "program": "dft", "energy_above_hull_meV_per_atom": 32, "magnetic_order": "none"}, "notes_on_the_results": {"notes": ["The plasma frequency is 8.10 eV in the ab plane and 8.65 along c, with a root mean square of 8.29. On their own k-mesh, these sums have 0.25 states per eV and atom at the Fermi level.", "The resistivity times λ is 9.93 × 10⁻¹⁶ Ω m² in the ab plane and 8.96 along c, with a harmonic mean of 9.59."]}, "run_times": {"this_property": ["r²SCAN single point with band energies (9 atoms, 320 k-points, bands at 78 k-points): 14 s on 4 vCPUs (AMD EPYC).", "r²SCAN single point with band energies, 6 runs (9 atoms, 320 k-points): from 11 s (bands at 150 k-points) to 17 s (bands at 938 k-points) on 16 vCPUs (AMD EPYC), summing to 87 s.", "BoltzTraP2, band interpolation and Boltzmann transport, 4 runs (9 atoms, 5 bands): from 9 s (357 irreducible k-points) to 15 s (938 irreducible k-points) on 4 vCPUs (AMD EPYC), summing to 48 s.", "Together these used 27 vCPU-minutes."]}}